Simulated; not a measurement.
{"formula": "ZnTe", "space_group": "P6_422", "property": "electric field gradients and quadrupole couplings", "method": {"name": "r²SCAN+rVV10", "program": "dft", "known_error": "In our tests on 74 crystals, 83 quadrupole couplings of various elements lay typically 10% from the measured ones, and within 25% four times in five, though small ones can be far off."}, "notes": ["The gradients are for atoms at rest. Vzz is the tensor's principal value of largest size. A coupling is the size of eQVzz/h, for the isotope's tabulated quadrupole moment Q (Stone, IAEA, INDC(NDS)-0833, 2021).", "Spin–orbit coupling is left out, which can move the gradients at and beside Te. In our tests it moved some heavy elements' by next to nothing, and Bi's in Bi₂Se₃ by over half.", "The remaining notes are on the crystal's structure and ground state.", "Without spin–orbit coupling, a narrow gap in r²SCAN+rVV10 of a compound of Sb, Te, Hg or Tl can be too wide as well as too narrow.", "With spin–orbit coupling a gap in r²SCAN+rVV10 is usually too narrow, so it needn't be nearer the real one than the gap without."], "structure": {"cell": {"a": 4.272, "c": 9.674}, "sites": [["Zn", "3c", 0.5, 0, 0], ["Te", "3d", 0.5, 0, 0.5]], "relaxed_in": "r²SCAN+rVV10", "starting_structure": "a calculated one from the Materials Project"}, "values": {"sites": {"Zn": {"Vzz_1e21_V_per_m2": 3.69, "asymmetry": 0.46, "Vzz_axis": "at right angles to c", "isotope": "67Zn", "quadrupole_coupling_size_MHz": 10.9, "highest_NQR_line_MHz": 3.14}, "Te": {"Vzz_1e21_V_per_m2": -10.4, "asymmetry": 0.73}}}, "ground_state": {"method": "r²SCAN+rVV10", "program": "dft", "energy_above_hull_meV_per_atom": 141, "magnetic_order": "none"}, "notes_on_the_results": {"notes": ["The remaining notes are on the crystal's structure and ground state.", "The crystal's relaxation began in space group P3_121 with 6 atoms in the primitive cell, and ended within 0.03 Å of the higher symmetry of space group P6_422.", "The crystal lies 141 meV per atom above another structure of this formula, a measured one (COD 1540181) in space group F-43m."]}, "run_times": {"this_property": ["r²SCAN+rVV10 single point with electric field gradients (6 atoms, 243 k-points): 10 s on 4 vCPUs (AMD EPYC)."]}}